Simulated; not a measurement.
{"formula": "Cs4La3PaSe8", "space_group": "R-3m", "property": "Bader charges", "method": {"name": "r²SCAN+rVV10, with Bader's analysis of the density", "program": "our DFT code", "known_error": "In our tests on over 100 crystals, our DFT code's and VASP's mean charges of an element differed by 0.01 e in the median, and by about 0.3 e at most, in perchlorates, where our DFT code's match a calculation with all the electrons."}, "notes": ["A Bader charge is not an oxidation state: in a salt it's usually smaller, and in an alloy it also counts how the atoms share the space.", "Our own script averages the atoms' charges, and gives any maximum of the density on a bond between two like atoms of a non-metal or metalloid to those atoms.", "Electrons between the atoms, as in an electride, count as an atom's unless the density has a maximum there.", "The values leave out spin–orbit coupling.", "The remaining notes are on the crystal's structure and ground state.", "Few compounds of Pa have been made, so a missing competing phase is likelier than usual.", "A partly filled 5f shell has several states in r²SCAN, and a calculation can end in one that is up to 0.1 eV per atom above the lowest, with another gap and another ranking of the magnetic orders.", "r²SCAN+rVV10 can give a metal moments that are too large, or that the real one lacks, and can choose the wrong order."], "caution": "The crystal's structure or ground state is in some doubt; see the notes after the results.", "values": {"mean_charges_e": {"Cs": 0.76, "La": 1.82, "Pa": 2.03, "Se": -1.32}, "mean_basin_volumes_Å3": {"Cs": 38.8, "La": 22.8, "Pa": 23.1, "Se": 39.3}}, "structure": {"cell": {"a": 8.815, "c": 24.991}, "sites": [["Cs", "3a", 0, 0, 0], ["Cs", "9e", 0.5, 0, 0], ["La", "9d", 0.5, 0, 0.5], ["Pa", "3b", 0, 0, 0.5], ["Se", "6c", 0, 0, 0.2318], ["Se", "18h", 0.1618, 0.8382, 0.5641]], "relaxed_in": "r²SCAN+rVV10", "starting_structure": "a calculated one from the Alexandria database"}, "ground_state": {"method": "r²SCAN+rVV10", "program": "our DFT code", "energy_above_hull_meV_per_atom": 12, "magnetic_order": "antiferromagnetic", "kind_of_order_is_decided_in_this_method": false}, "notes_on_the_results": {"notes": ["The remaining notes are on the crystal's structure and ground state.", "The ground state's moments on protactinium are the spins alone, without the orbital moments that spin–orbit coupling brings. The real moments on protactinium, and their order, may be quite different, or they may vanish.", "The magnetic order is undecided, since the lowest states are too close to rank with confidence.", "The ground state's Fermi level lies about 0.5 eV above a gap of about 2.1 eV, with 4 electrons between them for every 32 atoms. r²SCAN puts the filled 5f levels of protactinium too high and the empty ones too low, which can close a gap."]}, "run_times": {"this_property": ["Our DFT code, r²SCAN+rVV10 single point with Bader charges (32 atoms, 192 k-points, spin-polarised): 14 min on 16 vCPUs (Intel Xeon)."]}}